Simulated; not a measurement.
{"formula": "Hf2V4Si3C3", "space_group": "C2/c", "property": "Bader charges", "method": {"name": "r²SCAN, with Bader's analysis of the density", "program": "our DFT code", "known_error": "In our tests on over 100 crystals, our DFT code's and VASP's mean charges of an element differed by 0.01 e in the median, and by about 0.3 e at most, in perchlorates, where our DFT code's match a calculation with all the electrons."}, "notes": ["A Bader charge is not an oxidation state: in a salt it's usually smaller, and in an alloy it also counts how the atoms share the space.", "Our own script averages the atoms' charges, and gives any maximum of the density on a bond between two like atoms of a non-metal or metalloid to those atoms.", "Electrons between the atoms, as in an electride, count as an atom's unless the density has a maximum there.", "The values leave out spin–orbit coupling."], "caution": "The crystal's structure or ground state is in some doubt; see the notes after the results.", "structure": {"cell": {"a": 8.975, "b": 5.181, "c": 12.979, "beta": 103.72}, "sites": [["Hf", "8f", 0.0417, 0.0809, 0.885], ["V", "8f", 0.1117, 0.4108, 0.083], ["V", "8f", 0.2243, 0.4203, 0.4169], ["Si", "4e", 0, 0.4517, 0.25], ["Si", "8f", 0.2306, 0.1446, 0.2506], ["C", "4c", 0.25, 0.25, 0], ["C", "8f", 0.0848, 0.2538, 0.4999]], "relaxed_in": "r²SCAN", "starting_structure": "a calculated one from the Open Quantum Materials Database"}, "values": {"mean_charges_e": {"Hf": 1.7, "V": 1.22, "Si": -0.91, "C": -1.85}, "mean_basin_volumes_Å3": {"Hf": 12.8, "V": 8.9, "Si": 17.4, "C": 11.0}}, "ground_state": {"method": "r²SCAN", "program": "our DFT code", "energy_above_hull_meV_per_atom": 82, "magnetic_order": "antiferromagnetic", "kind_of_order_is_decided_in_this_method": false}, "notes_on_the_results": {"notes": ["The remaining notes are on the crystal's structure and ground state.", "The magnetic order is undecided, since the lowest states are too close to rank with confidence. DFT often gives a metal weak moments that the real one lacks, so this one's may not be real."]}, "run_times": {"this_property": ["Our DFT code, r²SCAN single point with Bader charges (24 atoms, 300 k-points, spin-polarised): 2.0 min on 16 vCPUs (AMD EPYC)."]}}